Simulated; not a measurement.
{"film": "amorphous In–Ga–Zn oxide (In:Ga:Zn = 3:1:1)", "defect": "one H in an oxygen vacancy", "method": "Plane-wave PAW DFT in VASP 6.6.1, with the potentials In_d, Ga_d_GW, Zn, O and H, at 450 eV, in a periodic amorphous cell of about 72 metal atoms, made self-consistent at the one k-point (¼, ¼, ¼). Each run begins with a rough one in PBEsol, which in a charged cell gives a BRMIX warning, as it starts from neutral atoms. Every run is a single point at a structure that r²SCAN relaxed in our DFT code, in a cell that a learned potential had quenched. A defect's structure is a minimum from a search about one site. It needn't be the lowest there, nor its charge the stable one. The cell has one defect for about 100 O, and a uniform background cancels any charge. Its O are matched to the perfect film's by the least movement, which also names any vacant site, and a distance from the defect is from the nearest of that site and its H. r²SCAN and LAK are meta-GGAs, and HSE06 is a screened hybrid. A quadrupole coupling, as NMR sees it, is C_Q = eQV_zz/h, where V_zz is the largest principal value in size of the electric field gradient at the nucleus, with the atoms at rest and no spin. η is that tensor's asymmetry, from 0 to 1, and near 1 the sign of C_Q means little. Q is 2.85783 for ²H, −25.58 for ¹⁷O, 772 for ¹¹⁵In, 107 for ⁷¹Ga and 122 for ⁶⁷Zn, in mb (Pyykkö, Mol. Phys. 116, 1328, 2018), the last good to 8%. The cores are frozen, so their polarisation is left out. The atoms described are any H, any hydroxyl's O, the nearest metal to any H on metal and, where electrons are trapped, the nearby metal or pair of metals whose spheres gain most s electrons in r²SCAN. Beside an H, those must also match the metals that hold the electrons in our DFT code. If that leaves no O or no metal, the most changed one is added, which is that within 4 Å whose 1s level the defect moves most, up or down. In, Ga and Zn count as bonded to O within 2.65, 2.35 and 2.5 Å, and to H within 2.45, 2.2 and 2.25, and H to O within 1.3.", "film's_making": "The film is modelled by 8 cubic, periodic and stoichiometric cells of 168 atoms, with no surface and no hydrogen of their own. A learned potential cooled each from a melt, at 10 K/ps from 1,900 to 700 K, at no pressure. r²SCAN relaxed the cells to zero pressure, though a cube keeps a shear stress of about 1 GPa, and aged them: it put a vacancy (neutral, and +2) or a proton at each O, or a hydride beside each metal atom, relaxed, undid that and relaxed again, and kept any form that was over 0.04 eV lower with no O–O or metal–metal bond. A wider search can still find lower ones. A sputtered or ALD film isn't made so, and its structure may differ.", "known_errors": "Against PySCF's r²SCAN with all electrons in 11 small molecules, the gradients at In, Ga and Zn were on average 10 to 12% too small with the usual potentials, and 2 to 4% with semicore ones, which free the next s and p shells. With either they were about 4% too small at O, and 3% too large at H. In four cells of amorphous InGaZnO₄, semicore potentials raised In's by 10%, Ga's by 9% and Zn's by 4%. No value here is corrected for that. In five defects' cells with the usual potentials, a cutoff of 600 eV or four k-points moved an element's in r²SCAN by under 1% on average. No larger cell was tried, and no second code has repeated a film.", "lab_check": "Against seven measured couplings of Zn, Ga and O in crystalline oxides and hydroxides, r²SCAN's median miss was 20%, which misses our bar of 15%, LAK's 20% and HSE06's 18%. r²SCAN's were 20 to 26% too small at three Ga, 43% at the one Zn, and up to 17% too large at three O. With semicore potentials, which we tried afterwards, its median miss was 18%. We found none at In or H, or in a film.", "series": "Quadrupole couplings: single H atoms in oxygen vacancies in amorphous In–Ga–Zn oxide (In:Ga:Zn = 3:1:1)", "cell": {"name": "cell 4, site 114, from a later search", "atoms_with_no_defect": "In42 Ga14 Zn14 O98", "side_Å": 13.01, "film's_density_g/cm³": 6.27}, "charge": "−1", "hydrogen_is": "H on metal", "metals_about_the_vacant_site_in_the_perfect_film": "In2Zn", "atoms_within_4_Å_of_the_defect_or_described_below,_by_their_numbers_in_this_cell,_xyz_in_Å": "the vacant site: -0.37 -0.95 -1.93; H 167: 0.00 0.00 0.00; In 5: 0.59 -1.58 -3.01; Zn 66: -0.47 -1.70 -0.42; In 28: -1.30 0.75 1.00; In 25: -2.52 0.12 -2.04; O 120: 2.45 -0.07 0.09; O 81: -2.31 -0.98 -0.23; O 71: 0.56 -2.08 1.35; O 95: 0.19 2.37 1.12; Ga 43: 2.22 -1.27 1.46; O 156: -2.29 1.76 -0.72; O 70: -1.94 0.71 -3.95; In 33: 2.22 1.86 1.03; O 130: 0.96 -0.23 -4.60; O 129: -2.12 -3.47 -2.79; Ga 46: -0.61 -4.19 -2.12; O 126: 2.79 -1.44 -2.54; O 114: -0.71 -0.09 3.18; O 72: -0.79 -3.76 -0.30; Zn 60: -0.76 3.06 -0.93; O 117: -0.06 -2.81 -4.66; O 83: 0.68 2.69 -2.14; O 91: 2.37 0.34 2.69; O 88: 1.28 -4.14 -2.40; In 18: 1.20 1.73 -3.88; Zn 58: -2.00 -3.01 -4.67; O 118: -2.25 2.00 2.39; In 10: 3.65 0.39 -1.52; O 109: -4.34 -0.87 -2.20", "about_this_form": ["In r²SCAN this form's highest filled level lies over the conduction edge or within 0.3 eV of it, so in a larger cell the band may take its electrons.", "Its H is bonded as at charge +1, and metals nearby trap the two further electrons. Except in Ga-rich films with no In, such forms nearly always lie over their site's form at +1 in HSE06, even with the Fermi level at the conduction edge."], "nuclei": [{"nucleus": "²H of atom 167", "is": "an H on metal", "neighbours_(and_how_many_O_each_metal_has)": "In at 1.81 Å (5 O), Zn at 1.82 Å (3 O); nearest O at 2.45 and 2.52 Å", "C_Q_MHz": {"r²SCAN": 0.041, "LAK": 0.043, "HSE06": 0.043}, "η": {"r²SCAN": 0.64, "LAK": 0.64, "HSE06": 0.66}}, {"nucleus": "¹⁷O of atom 95", "is": "the most changed O within 4 Å", "neighbours_(and_how_many_O_each_metal_has)": "In at 2.09 Å (6 O), In at 2.21 Å (5 O), In at 2.22 Å (6 O), Zn at 2.37 Å (5 O)", "from_the_defect_Å": 2.62, "in_the_perfect_film": "In at 2.10 Å (6 O), In at 2.12 Å (5 O), In at 2.36 Å (6 O), Zn at 2.40 Å (5 O)", "moved_from_there_Å": 0.21, "in_the_perfect_film_in_r²SCAN": {"C_Q_MHz": 3.42, "η": 0.8}, "C_Q_MHz": {"r²SCAN": -3.31, "LAK": -3.17, "HSE06": -3.51}, "η": {"r²SCAN": 0.94, "LAK": 0.92, "HSE06": 0.93}}, {"nucleus": "¹¹⁵In of atom 28", "is": "the nearest metal to an H on metal", "neighbours": "O at 2.10, 2.21, 2.23, 2.35 and 2.40 Å; H at 1.81 Å; nearest metal Zn at 2.95 Å", "from_the_defect_Å": 1.81, "in_the_perfect_film": "O at 2.06, 2.07, 2.12, 2.21 and 2.35 Å; nearest metal Zn at 3.06 Å", "moved_from_there_Å": 0.18, "in_the_perfect_film_in_r²SCAN": {"C_Q_MHz": -286, "η": 0.31}, "C_Q_MHz": {"r²SCAN": -346, "LAK": -348, "HSE06": -366}, "η": {"r²SCAN": 0.45, "LAK": 0.44, "HSE06": 0.43}}, {"nucleus": "¹¹⁵In of atom 5", "is": "a metal with a share of the trapped electrons", "neighbours": "O at 2.12, 2.16 and 2.25 Å; nearest metal Zn at 2.80 Å", "from_the_defect_Å": 1.58, "in_the_perfect_film": "O at 2.06, 2.06, 2.11, 2.16 and 2.17 Å; nearest metal Ga at 3.13 Å", "moved_from_there_Å": 0.48, "s_electrons_gained_in_r²SCAN": 0.2, "in_the_perfect_film_in_r²SCAN": {"C_Q_MHz": 132, "η": 0.42}, "C_Q_MHz": {"r²SCAN": -343, "LAK": -355, "HSE06": -363}, "η": {"r²SCAN": 0.73, "LAK": 0.69, "HSE06": 0.71}}], "other_atoms_within_4_Å": {"columns": "the atom (and its neighbours), its distance from the defect in Å, C_Q in MHz in the perfect film in r²SCAN, the same here in r²SCAN, LAK and HSE06, and η here in r²SCAN", "rows": ["Zn 66 (3 O and 1 H, was 4 O) 1.69 -18.1 -9.6 -9.3 -9.6 0.97", "In 25 (4 O, was 5 O) 2.41 124 362 357 380 0.33", "O 120 (In2Ga) 2.45 4.79 5.31 5.00 5.53 0.62", "O 81 (In2Zn2) 2.52 -4.78 -1.75 -1.71 -1.85 0.53", "O 71 (In2GaZn) 2.54 -3.16 -3.35 -3.30 -3.45 0.53", "Ga 43 (4 O) 2.95 24.4 25.4 25.9 26.3 0.22", "O 156 (In2Zn2) 2.97 2.42 2.65 2.49 2.77 0.79", "O 70 (In3Zn) 3.05 2.40 -3.46 -3.23 -3.62 0.70", "In 33 (6 O) 3.07 184 199 197 210 0.27", "O 130 (In3Zn) 3.07 -1.30 -1.82 -1.76 -1.89 0.64", "O 129 (GaZn2) 3.18 4.50 4.21 3.94 4.36 0.82", "Ga 46 (4 O) 3.25 -17.8 22.0 22.1 22.8 0.98", "O 126 (In4) 3.25 1.98 2.15 1.99 2.26 0.86", "O 114 (In3Ga) 3.26 -2.10 -2.09 -2.07 -2.08 0.77", "O 72 (InGaZn2) 3.27 -1.67 -1.71 -1.61 -1.83 0.80", "Zn 60 (5 O) 3.29 19.0 18.6 19.1 19.3 0.42", "O 117 (In2Zn) 3.32 5.05 5.20 4.86 5.42 0.47", "O 83 (In2Zn) 3.50 4.79 4.68 4.23 5.00 0.62", "O 91 (In2Ga2) 3.60 1.67 1.65 1.62 -1.63 0.91", "O 88 (InGa2, was In2Ga) 3.62 3.55 3.30 3.08 3.49 0.58", "In 18 (5 O) 3.67 328 309 304 325 0.55", "Zn 58 (4 O) 3.79 21.0 19.9 20.2 20.5 0.73", "O 118 (In4) 3.84 1.29 -1.95 -1.80 -2.07 0.58", "In 10 (5 O) 3.97 223 243 238 256 0.76", "O 109 (In2Zn) 3.98 4.17 3.70 3.40 3.89 0.54"]}, "run_times": ["r²SCAN ground state, with core levels and field gradients, in VASP, 2 runs (168 atoms): 504 to 842 s each on 16 vCPUs (AMD EPYC, Intel Xeon).", "LAK ground state, with core levels and field gradients, in VASP (168 atoms): 868 s on 16 vCPUs (AMD EPYC).", "HSE06 ground state, with core levels and field gradients, in VASP (168 atoms): 2,936 s on 16 vCPUs (Intel Xeon)."]}